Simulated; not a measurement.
{"formula": "Li4GeS4", "space_group": "Pnma", "property": "relaxed structure and ground state", "method": {"name": "r²SCAN0", "program": "dft", "in_general": "The crystal is relaxed with density functional theory in a plane-wave PAW code, using r²SCAN0, a hybrid of r²SCAN with a quarter of exact exchange, with spin. DFT starts from a learned potential's guess (PET-MAD or PET-OMat) where that lies near the starting structure, and from the starting structure too where the guess goes far. A few collinear magnetic orders are tried wherever a moment survives, and the relaxation keeps the starting symmetry unless such an order lowers it. All this is at 0 K, for perfectly ordered crystals, without zero-point energy, spin–orbit coupling, a Hubbard U or long-range dispersion forces. Here r²SCAN relaxes each crystal first and searches its magnetic orders. r²SCAN0 then relaxes it again on a coarser k-mesh, and its energy is corrected to the usual mesh by the change that r²SCAN shows between the two. In HSE06, where we tested it, that leaves an error of about 2 meV per atom in an insulator, and up to 20 in a metal. Where both functionals give a crystal no moments and a gap of over 0.15 eV, and r²SCAN shows that the coarser mesh displaces its structure, that is corrected in the same way.", "caveats": ["Here k is in the reciprocal axes of the conventional cell. r²SCAN0 is meant for wide gaps. In our tests, those that it put under 5 eV were 0.8 eV too wide on average."]}, "values": {"volume_Å3_per_atom": 18.45, "density_g_per_cm3": 2.29, "formation_energy_eV_per_atom": -1.266, "band_gap_eV": 4.64, "least_direct_gap_eV": 4.69, "magnetic_order": "none"}, "structure": {"cell": {"a": 14.008, "b": 7.718, "c": 6.144}, "sites": [["Li", "4a", 0, 0, 0], ["Li", "4c", 0.0875, 0.25, 0.3712], ["Li", "8d", 0.1777, 0.5014, 0.8133], ["Ge", "4c", 0.4112, 0.25, 0.851], ["S", "4c", 0.0616, 0.25, 0.7679], ["S", "4c", 0.414, 0.25, 0.2085], ["S", "8d", 0.1562, 0.5148, 0.2193]], "relaxed_in": "r²SCAN0", "starting_structure": "a measured one from the Crystallography Open Database", "before_relaxation": {"space_group": "Pnma", "cell": {"a": 14.034, "b": 7.755, "c": 6.15}, "sites": [["Li", "4a", 0, 0, 0], ["Li", "4c", 0.0873, 0.25, 0.3685], ["Li", "8d", 0.1768, 0.5027, 0.8003], ["Ge", "4c", 0.4108, 0.25, 0.8506], ["S", "4c", 0.061, 0.25, 0.7685], ["S", "4c", 0.4129, 0.25, 0.2034], ["S", "8d", 0.1572, 0.5149, 0.2242]]}}, "measured": ["Measured at an unlisted temperature: a = 14.034 Å, b = 7.755 Å and c = 6.150 Å (Solid State Ionics 154, 789, 2002; COD 1531922). The relaxed volume is 0.8% smaller. In the measured cell, the relaxed fractional coordinates put every atom within 0.09 Å of its measured place."], "notes_on_the_results": {"notes": ["Relaxed Li₄GeS₄: space group Pnma, 36 atoms in the primitive cell, 18.45 Å³ per atom, 2.29 g/cm³", "Neighbours: Li1 has 6 S (2 at 2.55, 2 at 2.57 and 2 at 2.90 Å) and 2 Li at 2.74 Å [LiS₆ octahedron, uneven bonds, angles 87 to 93°]. Li2 and Li3 have 4 S at 2.40 to 2.55 Å [LiS₄, with angles of 93 to 124°]. Ge has 4 S (3 at 2.20 and 1 at 2.23 Å) [GeS₄ tetrahedron]. S1 has 1 Ge at 2.23 Å and 5 Li (1 at 2.46 and 4 at 2.55 Å). S2 has 1 Ge at 2.20 Å and 5 Li (2 at 2.40, 1 at 2.48 and 2 at 2.90 Å). S3 has 1 Ge at 2.20 Å and 4 Li at 2.40 to 2.57 Å. The shortest Li–Ge distance is 3.00 Å.", "Formation energy: −1.266 eV per atom, from bcc Li (space group Im-3m), Ge (space group Fd-3m) and orthorhombic S₈ (space group Fddd).", "Magnetism: no moments.", "r²SCAN had relaxed the crystal to 18.66 Å³ per atom.", "Band gap (r²SCAN0): 4.64 eV, indirect, from Γ to a point near k = (0, 0, 0.32). The least direct gap is 4.69 eV, at Γ. On this structure r²SCAN's gap is 3.04 eV, and its least direct gap is 3.11 eV. Here k is in the reciprocal axes of the conventional cell. r²SCAN0 is meant for wide gaps. In our tests, those that it put under 5 eV were 0.8 eV too wide on average."]}, "run_times": {"this_calculation": ["The learned potential PET-MAD, first guess at the structure, which DFT may not use (36 atoms): 14 s on 4 vCPUs (Intel Xeon).", "r²SCAN single point, 3 runs (36 atoms): from 7 s to 11 s (both of those: 60 k-points) on 16 vCPUs (AMD EPYC), summing to 29 s.", "r²SCAN single point (36 atoms, 8 k-points): 10 s on 4 vCPUs (AMD EPYC).", "r²SCAN relaxation (36 atoms, 18 k-points, 5 steps): 12 s on 16 vCPUs (AMD EPYC).", "r²SCAN0 relaxation (36 atoms, 8 k-points, 5 steps): 50 s on 16 vCPUs (AMD EPYC).", "r²SCAN single point with band energies, 3 runs (36 atoms, 18 k-points): from 9 s (bands at 18 k-points) to 11 s (bands at 7 k-points) on 16 vCPUs, summing to 30 s.", "r²SCAN0 single point with band energies (36 atoms, 8 k-points, bands at 2 k-points): 40 s on 16 vCPUs (Intel Xeon).", "Together these used 45 vCPU-minutes."]}}